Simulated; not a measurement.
{"formula": "Rb3AlCl6", "space_group": "P2_1/c", "property": "effective masses", "method": {"name": "r²SCAN+rVV10 without spin–orbit coupling or phonons, as the bare bands' conductivity masses, averaged over each edge's carriers at 300 K", "program": "The DFT code and BoltzTraP2 26.3.1", "known_error": "We have no test on bands as narrow as its holes', whose masses depend strongly on the functional, and whose real carriers often hop as small polarons, while in our tests the electrons' masses of 12 semiconductors were 8% off HSE06's."}, "notes": ["A carrier's mass is the harmonic mean over directions.", "The distance to the next band is the least at one k-point, among the states within 0.1 eV of the edge.", "A density-of-states mass gives the effective density of states at 300 K, and can lie under the conductivity mass where a band isn't parabolic.", "Spin–orbit coupling splits a degenerate valence top, and can make the holes' density-of-states mass lighter.", "Coordinates of k are in the reciprocal axes of the conventional cell.", "The remaining notes are on the crystal's structure and ground state.", "The gap of a halide in r²SCAN+rVV10 is typically 25 to 35% too narrow, by our tests."], "values": {"electron_mass_mₑ": 0.45, "electron_masses_by_direction_mₑ": {"along b": 0.43, "at 25° from [101]": 0.44, "at 11° from [10−1]": 0.47}, "electron_density_of_states_mass_mₑ": 0.44, "effective_density_of_conduction_states_at_300_K_per_cm3": 7.3e+18, "conduction_bottom_at": "Γ", "distance_to_the_next_conduction_band_eV": 0.49, "hole_mass_mₑ": 19, "hole_masses_by_direction_mₑ": {"along b": 12, "at 3° from a": 21, "at 3° from the normal to the ab plane": 37}, "hole_density_of_states_mass_mₑ": 16, "effective_density_of_valence_states_at_300_K_per_cm3": 1.6e+21, "valence_top_at": "zone-boundary point k = (0, 0.5, 0.5)", "distance_to_the_next_valence_band_eV": 0.0}, "structure": {"cell": {"a": 7.296, "b": 7.681, "c": 12.832, "beta": 124.59}, "sites": [["Rb", "2a", 0, 0, 0], ["Rb", "4e", 0.2742, 0.0666, 0.7529], ["Al", "2d", 0.5, 0, 0.5], ["Cl", "4e", 0.2045, 0.0214, 0.2881], ["Cl", "4e", 0.2752, 0.662, 0.0401], ["Cl", "4e", 0.3869, 0.2408, 0.0452]], "relaxed_in": "r²SCAN+rVV10", "starting_structure": "a calculated one from the Alexandria database"}, "ground_state": {"method": "r²SCAN+rVV10", "program": "dft", "energy_above_hull_meV_per_atom": 26, "magnetic_order": "none"}, "notes_on_the_results": {"notes": ["Two bands meet at the valence top, to within 5 meV."]}, "run_times": {"this_property": ["r²SCAN+rVV10 single point with band energies, 6 runs (20 atoms, 24 k-points): from 12 s (bands at 35 k-points) to 43 s (bands at 320 k-points) on 16 vCPUs (Intel Xeon), summing to 2.5 min.", "BoltzTraP2, band interpolation and Boltzmann transport (20 atoms, 11 bands, 389 irreducible k-points): 10 s on 4 vCPUs (AMD EPYC).", "Together these used 40 vCPU-minutes."]}}